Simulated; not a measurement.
{"formula": "Sc12Co6Ge", "space_group": "Im-3", "property": "Bader charges", "method": {"name": "r²SCAN, with Bader's analysis of the density", "program": "our DFT code", "known_error": "In our tests on over 100 crystals, our DFT code's and VASP's mean charges of an element differed by 0.01 e in the median, and by about 0.3 e at most, in perchlorates, where our DFT code's match a calculation with all the electrons."}, "notes": ["A Bader charge is not an oxidation state: in a salt it's usually smaller, and in an alloy it also counts how the atoms share the space.", "Our own script averages the atoms' charges, and gives any maximum of the density on a bond between two like atoms of a non-metal or metalloid to those atoms.", "Electrons between the atoms, as in an electride, count as an atom's unless the density has a maximum there.", "The remaining notes are on the crystal's structure and ground state.", "r²SCAN puts the magnetic metals Cr, Fe and Co too low in energy beside many of their compounds, so one that has been made can seem unstable, most of all where that element is among its competing phases.", "r²SCAN can give a metal moments that are too large, or that the real one lacks, and can choose the wrong order."], "caution": "Some of these results are doubtful; see the notes after them.", "values": {"mean_charges_e": {"Sc": null, "Co": -1.89, "Ge": -2.42}, "mean_basin_volumes_Å3": {"Sc": 13.6, "Co": 23.5, "Ge": 37.3}, "electrons_outside_the_atoms_per_formula_unit": null}, "structure": {"cell": {"a": 8.91}, "sites": [["Sc", "24g", 0, 0.197, 0.2939], ["Co", "12e", 0.1196, 0, 0.5], ["Ge", "2a", 0, 0, 0]], "relaxed_in": "r²SCAN", "starting_structure": "a calculated one from the Alexandria database"}, "ground_state": {"method": "r²SCAN", "program": "our DFT code", "energy_above_hull_meV_per_atom": 63, "magnetic_order": "ferrimagnetic"}, "notes_on_the_results": {"notes": ["The density has maxima away from the nuclei, whose 1.34 electrons per formula unit belong to no atom.", "Some are so faint that a small change of the density could remove them. Sc has +1.26 e with them and about +1.15 without, so its charge is not settled.", "The basins leave out 3% of the cell, where the density is under 0.001 electrons per bohr³ or belongs to no atom."]}, "run_times": {"this_property": ["Our DFT code, r²SCAN single point with Bader charges (19 atoms, 256 k-points, spin-polarised): 63 s on 16 vCPUs (AMD EPYC)."]}}